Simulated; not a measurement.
{"formula": "TlMnF4", "space_group": "C2/c", "property": "effective masses", "method": {"name": "r²SCAN+U without spin–orbit coupling or phonons, as the bare bands' conductivity masses, averaged over each edge's carriers at 300 K", "program": "The DFT code and BoltzTraP2 26.3.1"}, "notes": ["A carrier's mass is the harmonic mean over directions.", "The distance to the next band is the least at one k-point, among the states within 0.1 eV of the edge.", "A density-of-states mass is that of one band with both spins which would hold as many carriers.", "The moments are held in their order, which a real crystal may have lost at 300 K. Another order, even of nearly the same energy, can halve or double a heavy mass.", "These masses can depend strongly on the U, and with the same U two codes differed by a quarter in one of our tests. Real carriers in such a crystal may hop as small polarons, which are left out.", "Coordinates of k are in the reciprocal axes of the conventional cell.", "The remaining notes are on the crystal's structure and ground state.", "In our tests on five chlorides and bromides, the gap in r²SCAN with a U was up to 1.5 eV too narrow. We have tested no fluoride, whose gap may be several eV too narrow.", "r²SCAN+U can choose the wrong magnetic order, or give one to a crystal that really has none."], "caution": "Some of these results are doubtful; see the notes after them.", "structure": {"cell": {"a": 13.368, "b": 5.402, "c": 5.414, "beta": 111.93}, "sites": [["Tl", "4e", 0, 0.229, 0.25], ["Mn", "4c", 0.25, 0.25, 0], ["F", "8f", 0.1098, 0.3537, 0.9089], ["F", "8f", 0.2082, 0.0686, 0.6826]], "relaxed_in": "r²SCAN+U (U = 1.7 eV on Mn)", "starting_structure": "a calculated one from the Materials Project"}, "values": {"electron_mass_mₑ": 4.7, "electron_masses_by_direction_mₑ": {"at 10° from the normal to the bc plane": 2.6, "at 10° from c": 6.4, "along b": 11}, "electron_density_of_states_mass_mₑ": 6.4, "effective_density_of_conduction_states_at_300_K_per_cm3": 4e+20, "conduction_bottom_at": "near k = (0.24, 0.16, −0.26)", "distance_to_the_next_conduction_band_of_its_spin_eV": 0.08, "distance_to_the_conduction_bottom_of_the_other_spin_eV": 1.89, "hole_mass_mₑ": 4.4, "hole_masses_by_direction_mₑ": {"along c": 3.1, "along b": 3.6, "normal to the bc plane": 12}, "hole_density_of_states_mass_mₑ": 3.5, "effective_density_of_valence_states_at_300_K_per_cm3": 1.7e+20, "valence_top_at": "zone-boundary point k = (1, 0, 0)", "distance_to_the_next_valence_band_of_its_spin_eV": 0.47, "distance_to_the_valence_top_of_the_other_spin_eV": 0.77}, "ground_state": {"method": "r²SCAN+U", "program": "dft", "energy_above_hull_meV_per_atom": 0, "magnetic_order": "ferromagnetic", "kind_of_order_is_decided_in_this_method": false}, "notes_on_the_results": {"notes": ["The conduction band comes within 0.02 eV of its bottom at a point near k = (0.29, 0, −0.29) too.", "HSE06 puts the conduction bottom at Γ, so the electrons' masses may differ from these.", "HSE06 puts the valence top near k = (0, 0.22, 0), so the holes' masses may differ from these.", "The gap of these bands, 1.98 eV, is well under HSE06's, 3.57, but HSE06 can overstate the gaps of such compounds, so either may be the nearer.", "The remaining notes are on the crystal's structure and ground state.", "The magnetic order is undecided, since the lowest states are too close to rank with confidence.", "The gap depends on the order: in r²SCAN+U and on the same k-points, another state, with opposed spins and no net moment, has a gap that is 0.13 eV wider."], "on_the_method": {"known_error": "We have no test on magnets or on bands as narrow as its electrons' and holes', whose masses depend strongly on the functional and the U, and whose real carriers often hop as small polarons."}}, "run_times": {"this_property": ["r²SCAN+U single point with band energies, 6 runs (12 atoms, 256 k-points, spin-polarised): from 10 s (bands at 1 k-point) to 33 s (bands at 320 k-points) on 16 vCPUs (AMD EPYC), summing to 2.2 min.", "BoltzTraP2, band interpolation and Boltzmann transport (12 atoms, 4 bands, 550 irreducible k-points): 6 s on 4 vCPUs (AMD EPYC).", "Together these used 36 vCPU-minutes."]}}